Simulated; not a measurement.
{"formula": "Ni5Sb", "space_group": "Cmme", "property": "plasma frequency and Fermi velocity", "method": {"name": "r²SCAN", "program": "The DFT code and BoltzTraP2 26.3.1", "known_error": "In our tests on 28 metals, its plasma frequencies missed the measured ones by 13% in the median and were mostly too high, most of all in the magnets Fe and FeSn, at 1.7 and 2.6 times the measured."}, "notes": ["BoltzTraP2 interpolated the bands from 6760 irreducible k-points. The sums over the Fermi surface are at 300 K, without spin–orbit coupling. The plasma frequency is Drude's, unscreened. All electrons are taken to have one mean free path λ, which isn't calculated. Correlations that make electrons heavier are left out.", "These are the figures of the magnetic order that is given, and can change much with that order."], "caution": "The crystal's structure or ground state is in some doubt; see the notes after the results.", "values": {"plasma_frequency_eV": 2.48, "rms_fermi_velocity_1e5_m_per_s": 1.54, "resistivity_times_mean_free_path_1e-16_ohm_m2": 14.3, "lowest_plasma_frequency_eV": 1.74, "highest_plasma_frequency_eV": 2.93, "resistivity_times_mean_free_path_along_best_axis_1e-16_ohm_m2": 10.8, "resistivity_times_mean_free_path_along_worst_axis_1e-16_ohm_m2": 29.4}, "structure": {"cell": {"a": 5.132, "b": 7.117, "c": 7.81}, "sites": [["Ni", "4a", 0.25, 0, 0], ["Ni", "4g", 0, 0.25, 0.181], ["Ni", "4g", 0, 0.25, 0.4948], ["Ni", "8l", 0.25, 0, 0.3447], ["Sb", "4g", 0, 0.25, 0.83]], "relaxed_in": "r²SCAN", "starting_structure": "a calculated one from the Alexandria database"}, "ground_state": {"method": "r²SCAN", "program": "dft", "energy_above_hull_meV_per_atom": 54, "magnetic_order": "antiferromagnetic", "kind_of_order_is_decided_in_this_method": false}, "notes_on_the_results": {"notes": ["The plasma frequency is 2.93 eV along b, 2.61 along a and 1.74 along c, with a root mean square of 2.48. On their own k-mesh, these sums have 1.17 states per eV and atom at the Fermi level.", "The resistivity times λ is 10.8 × 10⁻¹⁶ Ω m² along b, 12.1 along a and 29.4 along c, with a harmonic mean of 14.3.", "The remaining notes are on the crystal's structure and ground state.", "The magnetic order is undecided, since the lowest states are too close to rank with confidence. DFT often gives a metal weak moments that the real one lacks, so this one's may not be real."]}, "run_times": {"this_property": ["r²SCAN single point with band energies, 64 runs (24 atoms, 384 k-points, spin-polarised): from 1.9 min to 3.4 min (both of those: bands at 204 k-points) on 16 vCPUs (AMD EPYC), summing to 2.5 h.", "BoltzTraP2, band interpolation and Boltzmann transport, 5 runs (24 atoms, 40 bands): from 6 s (160 irreducible k-points) to 43 s (2,398 irreducible k-points) on 4 vCPUs, summing to 74 s.", "BoltzTraP2, band interpolation and Boltzmann transport (24 atoms, 40 bands, 6,760 irreducible k-points): 3.1 min on 32 vCPUs (AMD EPYC).", "Together these used 42 vCPU-hours."]}}